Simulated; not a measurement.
{"formula": "NaGeTaO5", "space_group": "C2/c", "property": "relaxed structure and formation energy", "method": {"name": "r²SCAN", "program": "dft", "known_error": "On oxides and halides in our tests, it missed measured formation enthalpies by 0.07 eV per atom and volumes by 1% on average. Its competing phases and elements may have used any of our builds. Put on one zero, their energies agreed within 0.13 meV per atom in nine of ten, but about one magnetic run in fifty ended in another state."}, "notes": ["A learned potential took the relaxation's first steps, and DFT finished it. No distortion of lower symmetry was looked for, except any that an order of spins or orbitals brings, so the crystal may be unstable against one.", "The values with spin–orbit coupling rest on a further run, with no atom moved. All the others leave it out.", "The hull is built from a list of measured and predicted phases of these elements, in the same method. Most of those were relaxed by a learned potential and then loosely by DFT, which in a few left the potential's cell as it was.", "In our tests the cohesive energies of 22 transition metals missed by 0.4 eV per atom on average, and a compound carries its elements' errors in proportion.", "A label such as O1 counts that element's sites, in the structure's order.", "The formation energy is relative to bcc Na, diamond Ge, bcc Ta and O₂ molecules.", "In a wide-gap oxide of Ti, V, Nb, Ta, Mo or W, the gap in r²SCAN is typically 0 to 15% below the measured edge of absorption, by our tests."], "structure": {"cell": {"a": 6.855, "b": 8.912, "c": 7.413, "beta": 114.88}, "sites": [["Na", "4e", 0, 0.3263, 0.25], ["Ge", "4e", 0, 0.6821, 0.25], ["Ta", "4a", 0, 0, 0], ["O", "4e", 0, 0.0665, 0.25], ["O", "8f", 0.0972, 0.206, 0.6116], ["O", "8f", 0.1957, 0.4393, 0.9108]], "relaxed_in": "r²SCAN", "before_relaxation": {"source": "a measured one from the Crystallography Open Database", "space_group": "P2_1/c", "cell": {"a": 6.838, "b": 8.93, "c": 7.414, "beta": 114.8}, "sites": [["Na", "4e", 0.2483, 0.0779, 0.2424], ["Ge", "4e", 0.2493, 0.0673, 0.7494], ["Ta", "4e", 0.2518, 0.7479, 0.996], ["O", "4e", 0.0528, 0.1871, 0.5867], ["O", "4e", 0.1524, 0.5453, 0.3879], ["O", "4e", 0.2506, 0.6831, 0.7488], ["O", "4e", 0.3504, 0.5446, 0.1137], ["O", "4e", 0.4439, 0.1889, 0.9112]]}}, "values": {"formation_energy_eV_per_atom": -2.503, "energy_above_hull_meV_per_atom": 0, "cohesive_energy_eV_per_atom": 5.89, "band_gap_eV": 4.06, "gap_is_direct": true, "least_direct_gap_eV": 4.06, "density_g_per_cm3": 5.77, "volume_Å3_per_atom": 12.84, "magnetic_order": "none", "formation_energy_with_spin_orbit_eV_per_atom": -2.501, "band_gap_with_spin_orbit_eV": 4.03, "least_direct_gap_with_spin_orbit_eV": 4.03, "dimensions_of_bonding": 3, "is_polar": false, "nearest_neighbours_Å": {"Ge–O": 1.74, "Ta–O": 1.95, "Na–O": 2.31}, "neighbours": {"Na": "7 O at 2.31 to 2.70 Å", "Ge": "4 O (2 at 1.74 and 2 at 1.75 Å) [GeO₄ tetrahedron, angles 103 to 112°]", "Ta": "6 O (2 at 1.95, 2 at 1.98 and 2 at 2.01 Å) [TaO₆ octahedron]", "O1": "2 Ta at 1.95 Å (145° apart) and 1 Na at 2.31 Å", "O2": "1 Ge at 1.75 Å, 1 Ta at 2.01 Å (Ge–O–Ta 128°) and 2 Na at 2.52 and 2.70 Å", "O3": "1 Ge at 1.74 Å, 1 Ta at 1.98 Å (Ge–O–Ta 143°) and 1 Na at 2.50 Å"}, "shortest_distances_of_other_pairs_Å": {"Na–Ge": 3.17, "Ge–Ta": 3.39, "Na–Ta": 3.45, "Ta–Ta": 3.71}, "lowest_mixture_of_other_formulas": [{"formula": "NaTaO3", "space_group": "Pnma", "share_of_atoms": 0.625, "formation_energy_eV_per_atom": -2.898, "structure_is_from": "the Materials Project"}, {"formula": "GeO2", "space_group": "P4_2/mnm", "share_of_atoms": 0.375, "formation_energy_eV_per_atom": -1.818, "structure_is_from": "the Materials Project"}], "energy_above_that_mixture_meV_per_atom": -10}, "measured": ["Measured at 295 K: a = 6.854 Å, b = 8.933 Å, c = 7.418 Å and β = 114.86° (Malcherek, Acta Crystallographica B, 2007; COD 2102920). The relaxed volume is 0.3% smaller. In the measured cell, the relaxed fractional coordinates put every atom within 0.01 Å of its measured place.", "The calculation began from the structure of COD 2102919 (doi:10.1107/S0108768107026213).", "Measured: volume 12.88 Å³/atom (295 K, diffraction).", "Measured: volume 12.84 Å³/atom (diffraction)."], "notes_on_the_results": {"notes": ["The crystal's relaxation began in space group P2_1/c with 32 atoms in the primitive cell, and ended within 0.03 Å of the higher symmetry of space group C2/c.", "Through its 7 O, Na shares edges with 2 Na, 1 Ge and 4 Ta, and corners with 4 Ge. Through its 4 O, Ge shares an edge with 1 Na, and corners with 4 Na and 4 Ta. Through its 6 O, Ta shares edges with 4 Na, and corners with 4 Ge and 2 Ta (Ta–O–Ta 145°).", "Another structure of this formula, a measured one (COD 2102919) in space group P2_1/c, is level with the crystal, and has nearly the same volume.", "The relaxed crystal is itself among the listed phases, one from the Materials Project, and the Materials Project or the COD lists a sample in its space group.", "No moments survive from a start with parallel spins.", "The band gap is direct, at Γ. The valence bands are as high at a point near k = (0.25, 0, −0.19), to within 0.01 eV. Here k is in the reciprocal axes of the conventional cell."]}, "run_times": {"relaxation_and_ground_state": ["The learned potential PET-MAD, first guess at the structure, which DFT may not use (32 atoms): 16 s on 4 vCPUs (AMD EPYC).", "r²SCAN single point, 2 runs: 8 s (16 atoms, 180 k-points) and 11 s (32 atoms, 24 k-points, spin-polarised) on 16 vCPUs (AMD EPYC).", "r²SCAN single point, 2 runs (16 atoms): 8 s (30 k-points) and 15 s (48 k-points, spin-polarised) on 4 vCPUs (AMD EPYC).", "r²SCAN relaxation, 3 runs: from 6 s (16 atoms, 48 k-points, 2 steps) to 17 s (32 atoms, 90 k-points, 2 steps) on 16 vCPUs (AMD EPYC), summing to 40 s.", "r²SCAN single point with band energies (16 atoms, 48 k-points, bands at 107 k-points): 8 s on 16 vCPUs (AMD EPYC).", "r²SCAN single point with band energies (16 atoms, 48 k-points, bands at 6 k-points): 10 s on 4 vCPUs (AMD EPYC).", "r²SCAN+SOC single point with band energies (16 atoms, 30 k-points, bands at 11 k-points): 9 s on 16 vCPUs (AMD EPYC).", "Together these used 24 vCPU-minutes."]}}